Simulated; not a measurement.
{"subject": "Diffusion of Ti along the Σ11 (332)[1-10] symmetric tilt boundary of Cu (fcc)", "series": ["Solutes and the host's own atoms diffusing along the Σ11 (332)[1-10] symmetric tilt boundary of Cu (fcc), in which the moving element changes", "Diffusion of Ti along grain boundaries of Cu (fcc), in which the boundary changes", "Diffusion of Ti along the Σ11 (332)[1-10] symmetric tilt boundary of metals, in which the host changes"], "method": "Plane-wave PAW r²SCAN, at a cutoff of 450 eV, with no spin–orbit coupling, zero-point energy, tunnelling or entropy. The periodic cell has 248 sites and one defect, 10.1 Å from its images. Its size is fixed, as are the atoms at its second boundary, 12.1 Å away. The perfect crystal's cell has 108 sites, and meshes that are about as dense. A learned potential proposed the defect's forms and the hops between them, some of several atoms at once, within about 4.5 Å of the boundary. An optimiser of ours then relaxed on r²SCAN's forces the forms that might be lowest, and the forms and saddles of the lowest routes, aiming at 0.03 eV/Å, on 4 k-points and with a Gaussian smearing of 0.25 eV. It passed by those of the host's hops that the potential, corrected by the case's DFT results, put about 0.3 eV or more under their route's top. Hops in which atoms pass from site to site in a ring round the cell were left out. Each relaxed hop was traced from end to end, in steps that move no atom by more than about 1 Å, so a short one may have no points but its ends and its top. No frequencies were calculated. Each energy is a single point on 21 k-points, with a search for lower electronic states, extrapolated from a smearing of 0.15 eV. There the program solves a few k-points and interpolates to the rest, and the search's trials take a coarser mesh. The other methods are such single points on r²SCAN's deciding structures, on 21 k-points, scaled to their own volume of Cu: PBEsol (360 eV, lengths × 0.9964) and RPBE (360 eV, lengths × 1.0269). Lengths, charges and moments are r²SCAN's. A route is a chain of hops that carries Ti on without end, at least partly along the named direction, and its migration barrier is its highest point over that defect's lowest form. A guest and its vacancy or extra atom travel together, within about half the cell's width, so routes on which they part are left out. Each activation energy counts from the lowest state in its own cell, so where the boundary binds the mover it can have a higher one than the crystal and still carry more. An activation energy adds the cost of forming that defect from the lowest state of Ti in the same cell, with the host's atoms taken from or given to the perfect crystal.", "known_errors": "In random cases without a gap, a second search, twice as hard and on another potential, changed the easiest direction's value by 0.03 eV on average (2% of the mean value), and by over 0.1 eV in 4 of 32, and the other direction's by 0.02 eV on average (1% of the mean value), and by over 0.1 eV in 3 of 32. In tests, mostly of metals' grain boundaries, a new search in a cell of about twice the area changed the easiest direction's value by 0.15 eV on average (8% of the mean value), and by over 0.1 eV in 7 of 12, and the other direction's by 0.13 eV on average (6% of the mean value), and by over 0.1 eV in 3 of 11. One ordered boundary or interface at 0 K isn't a real one, which is more disordered and has many routes.", "lab_check": "This sort missed its lab check, of activation energies in metals. Differences between guests in one metal were off by 0.41 eV, or 148% of their measured size. Differences between metals' self-diffusion were off by 0.50 eV, or 54% of their measured size. Most guests' measurements are of the triple product, which includes segregation, and were compared with the route's top over the guest in the perfect crystal. The median of three of our higher-energy boundaries stood for a polycrystal. Each was taken in its easiest direction, though a real polycrystal needs the harder ones too.", "clean_boundary": {"method": "r²SCAN", "crystal": "fcc", "sigma": 11, "disorientation_deg": 50.48, "energy_J_m2": 0.771, "excess_volume_A": 0.24, "work_of_separation_J_m2": 2.65, "roomiest_hole_radius_A": 2.02, "roomiest_hole_radius_in_the_bulk_A": 1.79, "repeat_in_coincidence_cells": 1, "found_by": "A search of 1,352 trials on interatomic potentials, ranked by the learned PET-MAD, varied the grains' slide, the boundary's number of atoms and its repeat, at the crystal's composition. r²SCAN relaxed the lowest candidates, and this is the lowest of those that ended soundly, or the simplest that ties with it."}, "doubts": ["Some of these results are doubtful; see the notes after them."], "in_the_perfect_crystal": [{"defect": "Ti on a site", "searched": {"PET-MAD": {"starts": 5, "forms": 1}, "r²SCAN": {"forms": 1}}, "forms": [{"form": "A", "Ti": {"neighbours_A": {"Cu": [2.57, 2.57, 2.57, 2.57, 2.57, 2.57, 2.57, 2.57, 2.57, 2.57, 2.57, 2.58]}, "next_atom_beyond_those_A": 3.57, "Voronoi_volume_A3": 12.0, "from_the_nearest_Cu_site_A": 0.0, "Bader_charge_e": 1.39, "moment_muB": 0.0}, "over_the_lowest_form_eV": {"r²SCAN": 0.0}}], "lowest_form_over_the_lowest_state_of_Ti_here_eV": {"r²SCAN": 0.0, "PBEsol": 0.0, "RPBE": 0.0}}, {"defect": "Ti in place of Cu, with one Cu vacancy", "searched": {"PET-MAD": {"starts": 20, "forms": 7, "paths": 17}, "r²SCAN": {"forms": 7, "paths": 2, "further_tops_looked_at": 5}}, "forms": [{"form": "A", "Ti": {"neighbours_A": {"Cu": [2.57, 2.57, 2.57, 2.57, 2.57, 2.57, 2.57, 2.57, 2.58, 2.58, 2.58, 2.58]}, "next_atom_beyond_those_A": 3.56, "Voronoi_volume_A3": 12.1, "from_the_nearest_Cu_site_A": 0.0, "Bader_charge_e": 1.39, "moment_muB": 0.0}, "emptiest_Cu_site_before_it_was_emptied": {"neighbours_A": {"Cu": [2.53, 2.53, 2.53, 2.53, 2.53, 2.53, 2.53, 2.53, 2.53, 2.53, 2.53, 2.53]}, "next_atom_beyond_those_A": 3.58, "Voronoi_volume_A3": 11.4}, "nearest_atom_to_that_site_now_A": 2.48, "Ti_to_that_A": 6.69, "over_the_lowest_form_eV": {"r²SCAN": 0.0}}, {"form": "B", "Ti": {"neighbours_A": {"Cu": [2.52, 2.53, 2.53, 2.53, 2.56, 2.56, 2.63, 2.63, 2.63, 2.63, 2.67]}, "next_atom_beyond_those_A": 3.39, "Voronoi_volume_A3": 13.3, "from_the_nearest_Cu_site_A": 0.17, "Bader_charge_e": 1.39, "moment_muB": 0.0}, "emptiest_Cu_site_before_it_was_emptied": {"neighbours_A": {"Cu": [2.53, 2.53, 2.53, 2.53, 2.53, 2.53, 2.53, 2.53, 2.53, 2.53, 2.53, 2.53]}, "next_atom_beyond_those_A": 3.58, "Voronoi_volume_A3": 11.4}, "nearest_atom_to_that_site_now_A": 2.36, "Ti_to_that_A": 2.36, "over_the_lowest_form_eV": {"r²SCAN": 0.01}}, {"form": "C", "Ti": {"neighbours_A": {"Cu": [2.57, 2.57, 2.57, 2.57, 2.57, 2.57, 2.57, 2.57, 2.57, 2.57, 2.58, 2.58]}, "next_atom_beyond_those_A": 3.56, "Voronoi_volume_A3": 12.0, "from_the_nearest_Cu_site_A": 0.0, "Bader_charge_e": 1.38, "moment_muB": 0.0}, "emptiest_Cu_site_before_it_was_emptied": {"neighbours_A": {"Cu": [2.53, 2.53, 2.53, 2.53, 2.53, 2.53, 2.53, 2.53, 2.53, 2.53, 2.53, 2.53]}, "next_atom_beyond_those_A": 3.58, "Voronoi_volume_A3": 11.4}, "nearest_atom_to_that_site_now_A": 2.49, "Ti_to_that_A": 5.65, "over_the_lowest_form_eV": {"r²SCAN": 0.05}}, {"form": "D", "Ti": {"neighbours_A": {"Cu": [2.56, 2.56, 2.57, 2.57, 2.57, 2.57, 2.57, 2.57, 2.57, 2.57, 2.57, 2.57]}, "next_atom_beyond_those_A": 3.56, "Voronoi_volume_A3": 12.0, "from_the_nearest_Cu_site_A": 0.01, "Bader_charge_e": 1.38, "moment_muB": 0.0}, "emptiest_Cu_site_before_it_was_emptied": {"neighbours_A": {"Cu": [2.53, 2.53, 2.53, 2.53, 2.53, 2.53, 2.53, 2.53, 2.53, 2.53, 2.53, 2.53]}, "next_atom_beyond_those_A": 3.58, "Voronoi_volume_A3": 11.4}, "nearest_atom_to_that_site_now_A": 2.49, "Ti_to_that_A": 3.58, "over_the_lowest_form_eV": {"r²SCAN": 0.07}}], "lowest_form_over_the_lowest_state_of_Ti_here_eV": {"r²SCAN": 1.14, "PBEsol": 1.23, "RPBE": 0.98}, "main_hops": [{"hop": 1, "between_forms": ["B", "B"], "atoms_that_move_A": [["Ti", 2.19]], "Ti_at_the_top": {"neighbours_A": {"Cu": [2.41, 2.41, 2.41, 2.41, 2.75, 2.75, 2.75, 2.76]}, "next_atom_beyond_those_A": 3.28, "Voronoi_volume_A3": 14.9, "Bader_charge_e": 1.4, "moment_muB": 0.33}, "top_over_its_two_ends_eV": {"r²SCAN": [0.57, 0.57]}, "top_over_the_lowest_form_eV": {"r²SCAN": 0.57}}, {"hop": 2, "between_forms": ["D", "B"], "atoms_that_move_A": [["Cu", 2.42]], "Cu_at_the_top": {"neighbours_A": {"Cu": [2.33, 2.33, 2.35, 2.35, 2.67, 2.74, 2.76], "Ti": [2.69]}, "next_atom_beyond_those_A": 3.25, "Voronoi_volume_A3": 14.4, "Bader_charge_e": -0.02, "moment_muB": 0.0}, "top_over_its_two_ends_eV": {"r²SCAN": [0.67, 0.73]}, "top_over_the_lowest_form_eV": {"r²SCAN": 0.74}}], "lowest_route_in_any_direction": {"hops_in_a_repeat": 5, "repeat_A": 2.53, "highest_hop": 2, "migration_barrier_eV": {"r²SCAN": 0.74, "PBEsol": 0.74, "RPBE": 0.63}}}, {"defect": "Ti as an interstitial, or on a site beside an interstitial Cu atom", "not_calculated": "The learned potential put this defect's forms, and any routes that it found, over 1 eV above another's."}], "at_the_boundary": [{"defect": "Ti on a site", "searched": {"PET-MAD": {"starts": 27, "forms": 11}, "r²SCAN": {"forms": 3}}, "forms": [{"form": "A", "Ti": {"height_A": 1.4, "neighbours_A": {"Cu": [2.54, 2.54, 2.57, 2.57, 2.62, 2.62, 2.69, 2.69, 2.78, 2.79, 2.81, 2.92, 2.97]}, "next_atom_beyond_those_A": 3.61, "Voronoi_volume_A3": 13.6, "from_the_nearest_Cu_site_A": 0.16, "Bader_charge_e": 1.41, "moment_muB": -0.0}, "over_the_lowest_form_eV": {"r²SCAN": 0.0}}], "lowest_form_over_the_lowest_state_of_Ti_here_eV": {"r²SCAN": 0.0, "PBEsol": 0.0, "RPBE": 0.0}}, {"defect": "Ti in place of Cu, with one Cu vacancy", "searched": {"PET-MAD": {"starts": 270, "forms": 222, "paths": 359}, "r²SCAN": {"forms": 12, "paths": 9, "further_tops_looked_at": 9}}, "forms": [{"form": "A", "Ti": {"height_A": 0.24, "neighbours_A": {"Cu": [2.64, 2.65, 2.66, 2.7, 2.7, 2.73, 2.73, 2.8, 2.8, 2.91, 2.93, 3.12, 3.19, 3.19]}, "next_atom_beyond_those_A": 3.52, "Voronoi_volume_A3": 15.5, "from_the_nearest_Cu_site_A": 0.9, "Bader_charge_e": 1.43, "moment_muB": 0.66}, "emptiest_Cu_site_before_it_was_emptied": {"height_A": 0.59, "neighbours_A": {"Cu": [2.35, 2.4, 2.42, 2.42, 2.46, 2.46, 2.51, 2.51, 2.53, 2.53]}, "next_atom_beyond_those_A": 3.18, "Voronoi_volume_A3": 11.5}, "nearest_atom_to_that_site_now_A": 1.55, "Ti_to_that_A": 1.55, "over_the_lowest_form_eV": {"r²SCAN": 0.0}}, {"form": "B", "Ti": {"height_A": 0.8, "neighbours_A": {"Cu": [2.37, 2.53, 2.54, 2.59, 2.63, 2.65, 2.69, 2.7, 2.73, 2.74, 2.81]}, "next_atom_beyond_those_A": 3.21, "Voronoi_volume_A3": 13.4, "from_the_nearest_Cu_site_A": 0.28, "Bader_charge_e": 1.4, "moment_muB": 0.0}, "emptiest_Cu_site_before_it_was_emptied": {"height_A": 0.59, "neighbours_A": {"Cu": [2.35, 2.4, 2.42, 2.42, 2.46, 2.46, 2.51, 2.51, 2.53, 2.53]}, "next_atom_beyond_those_A": 3.18, "Voronoi_volume_A3": 11.5}, "nearest_atom_to_that_site_now_A": 1.6, "Ti_to_that_A": 3.36, "host_atoms_well_off_their_sites": 1, "over_the_lowest_form_eV": {"r²SCAN": 0.64}}, {"form": "C", "Ti": {"height_A": 1.24, "neighbours_A": {"Cu": [2.48, 2.49, 2.53, 2.57, 2.6, 2.61, 2.63, 2.64, 2.66, 2.66, 2.7]}, "next_atom_beyond_those_A": 3.29, "Voronoi_volume_A3": 13.1, "from_the_nearest_Cu_site_A": 0.22, "Bader_charge_e": 1.38, "moment_muB": -0.0}, "emptiest_Cu_site_before_it_was_emptied": {"height_A": 0.59, "neighbours_A": {"Cu": [2.35, 2.4, 2.42, 2.42, 2.46, 2.46, 2.51, 2.51, 2.53, 2.53]}, "next_atom_beyond_those_A": 3.18, "Voronoi_volume_A3": 11.5}, "nearest_atom_to_that_site_now_A": 1.73, "Ti_to_that_A": 2.24, "host_atoms_well_off_their_sites": 1, "over_the_lowest_form_eV": {"r²SCAN": 0.85}}, {"form": "D", "Ti": {"height_A": 0.78, "neighbours_A": {"Cu": [2.37, 2.55, 2.57, 2.6, 2.64, 2.64, 2.71, 2.74, 2.74, 2.8, 3.05]}, "next_atom_beyond_those_A": 3.24, "Voronoi_volume_A3": 14.3, "from_the_nearest_Cu_site_A": 0.33, "Bader_charge_e": 1.4, "moment_muB": 0.35}, "emptiest_Cu_site_before_it_was_emptied": {"height_A": 1.41, "neighbours_A": {"Cu": [2.46, 2.46, 2.46, 2.51, 2.51, 2.53, 2.53, 2.56, 2.58, 2.58, 2.65, 2.65]}, "next_atom_beyond_those_A": 3.53, "Voronoi_volume_A3": 11.5}, "nearest_atom_to_that_site_now_A": 2.2, "Ti_to_that_A": 2.57, "over_the_lowest_form_eV": {"r²SCAN": 1.14}}], "lowest_form_over_the_lowest_state_of_Ti_here_eV": {"r²SCAN": 0.13, "PBEsol": 0.18, "RPBE": 0.15}, "main_hops": [{"hop": 1, "between_forms": ["B", "B"], "atoms_that_move_A": [["Ti", 2.65], ["Cu", 1.86], ["Cu", 1.86]], "Ti_at_the_top": {"height_A": 0.81, "neighbours_A": {"Cu": [2.4, 2.47, 2.49, 2.49, 2.55]}, "next_atom_beyond_those_A": 2.94, "Voronoi_volume_A3": 15.6, "Bader_charge_e": 1.39, "moment_muB": 0.54}, "top_over_its_two_ends_eV": {"r²SCAN": [0.51, 0.51]}, "top_over_the_lowest_form_eV": {"r²SCAN": 1.15}}, {"hop": 2, "between_forms": ["one that isn't listed", "one that isn't listed"], "atoms_that_move_A": [["Cu", 2.44]], "Cu_at_the_top": {"height_A": 0.31, "neighbours_A": {"Cu": [2.38, 2.42, 2.44, 2.48, 2.6, 2.64, 2.94], "Ti": [2.8]}, "next_atom_beyond_those_A": 3.14, "Voronoi_volume_A3": 15.5, "Bader_charge_e": -0.01, "moment_muB": -0.0}, "top_over_the_lowest_form_eV": {"r²SCAN": 1.79}}, {"hop": 3, "between_forms": ["C", "D"], "atoms_that_move_A": [["Ti", 2.47], ["Cu", 2.02]], "Ti_at_the_top": {"height_A": 1.34, "neighbours_A": {"Cu": [2.39, 2.39, 2.47, 2.5, 2.54, 2.62, 2.63, 2.84]}, "next_atom_beyond_those_A": 3.04, "Voronoi_volume_A3": 14.7, "Bader_charge_e": 1.38, "moment_muB": 0.0}, "top_over_its_two_ends_eV": {"r²SCAN": [0.97, 0.67]}, "top_over_the_lowest_form_eV": {"r²SCAN": 1.81}}], "lowest_route_along_[1-10]": {"hops_in_a_repeat": 3, "repeat_A": {"[1-10]": 2.53, "[11-3]": 0.0}, "highest_hop": 1, "migration_barrier_eV": {"r²SCAN": 1.15, "PBEsol": 1.17, "RPBE": 0.99}}, "lowest_route_along_[11-3]": {"hops_in_a_repeat": 28, "repeat_A": {"[1-10]": 5.06, "[11-3]": 11.86}, "highest_hop": 3, "migration_barrier_eV": {"r²SCAN": 1.81, "PBEsol": 1.86, "RPBE": 1.54}}}, {"defect": "Ti as an interstitial, or on a site beside an interstitial Cu atom", "searched": {"PET-MAD": {"starts": 174, "forms": 58, "paths": 545}, "r²SCAN": {"forms": 15, "paths": 13, "further_tops_looked_at": 14}}, "forms": [{"form": "A", "Ti": {"height_A": 0.49, "neighbours_A": {"Cu": [2.56, 2.59, 2.61, 2.62, 2.64, 2.66, 2.66, 2.67, 2.72, 2.74, 2.78, 2.82, 2.87]}, "next_atom_beyond_those_A": 3.48, "Voronoi_volume_A3": 13.6, "from_the_nearest_Cu_site_A": 0.26, "Bader_charge_e": 1.42, "moment_muB": 0.0}, "Cu_atom_farthest_off_a_site": {"height_A": 0.46, "neighbours_A": {"Cu": [2.27, 2.29, 2.3, 2.31, 2.35, 2.36, 2.37, 2.49]}, "next_atom_beyond_those_A": 2.87, "Voronoi_volume_A3": 10.9, "from_the_nearest_Cu_site_A": 1.83}, "Ti_to_that_A": 2.87, "host_atoms_well_off_their_sites": 1, "over_the_lowest_form_eV": {"r²SCAN": 0.0}}, {"form": "B", "Ti": {"height_A": 1.43, "neighbours_A": {"Cu": [2.54, 2.55, 2.56, 2.56, 2.62, 2.62, 2.68, 2.68, 2.8, 2.85, 2.87, 2.89, 3.02]}, "next_atom_beyond_those_A": 3.58, "Voronoi_volume_A3": 13.7, "from_the_nearest_Cu_site_A": 0.13, "Bader_charge_e": 1.41, "moment_muB": -0.0}, "Cu_atom_farthest_off_a_site": {"height_A": 0.48, "neighbours_A": {"Cu": [2.27, 2.28, 2.3, 2.31, 2.31, 2.32, 2.36, 2.39]}, "next_atom_beyond_those_A": 3.18, "Voronoi_volume_A3": 10.8, "from_the_nearest_Cu_site_A": 1.95}, "Ti_to_that_A": 4.11, "host_atoms_well_off_their_sites": 1, "over_the_lowest_form_eV": {"r²SCAN": 0.08}}, {"form": "C", "Ti": {"height_A": 0.82, "neighbours_A": {"Cu": [2.38, 2.53, 2.55, 2.55, 2.57, 2.67, 2.7, 2.73, 2.74, 2.75, 2.84]}, "next_atom_beyond_those_A": 3.27, "Voronoi_volume_A3": 13.7, "from_the_nearest_Cu_site_A": 0.25, "Bader_charge_e": 1.41, "moment_muB": 0.0}, "Cu_atom_farthest_off_a_site": {"height_A": 0.49, "neighbours_A": {"Cu": [2.27, 2.28, 2.29, 2.31, 2.31, 2.32, 2.39, 2.39]}, "next_atom_beyond_those_A": 3.2, "Voronoi_volume_A3": 10.8, "from_the_nearest_Cu_site_A": 1.96}, "Ti_to_that_A": 4.04, "host_atoms_well_off_their_sites": 1, "over_the_lowest_form_eV": {"r²SCAN": 0.22}}, {"form": "D", "Ti": {"height_A": 1.04, "neighbours_A": {"Cu": [2.44, 2.45, 2.52, 2.52, 2.55, 2.6, 2.61, 2.64, 2.65, 2.79, 2.81]}, "next_atom_beyond_those_A": 3.13, "Voronoi_volume_A3": 13.0, "from_the_nearest_Cu_site_A": 0.2, "Bader_charge_e": 1.4, "moment_muB": -0.0}, "Cu_atom_farthest_off_a_site": {"height_A": 0.52, "neighbours_A": {"Cu": [2.23, 2.24, 2.28, 2.31, 2.36, 2.39, 2.58, 2.84, 2.88], "Ti": [2.45]}, "next_atom_beyond_those_A": 3.34, "Voronoi_volume_A3": 10.9, "from_the_nearest_Cu_site_A": 1.72}, "Ti_to_that_A": 2.45, "host_atoms_well_off_their_sites": 1, "over_the_lowest_form_eV": {"r²SCAN": 0.41}}, {"form": "E", "Ti": {"height_A": 1.44, "neighbours_A": {"Cu": [2.51, 2.52, 2.53, 2.54, 2.56, 2.57, 2.57, 2.58, 2.61, 2.63, 2.66, 2.68]}, "next_atom_beyond_those_A": 3.47, "Voronoi_volume_A3": 12.2, "from_the_nearest_Cu_site_A": 0.05, "Bader_charge_e": 1.39, "moment_muB": -0.0}, "Cu_atom_farthest_off_a_site": {"height_A": 0.48, "neighbours_A": {"Cu": [2.28, 2.29, 2.3, 2.3, 2.31, 2.32, 2.37, 2.4]}, "next_atom_beyond_those_A": 3.19, "Voronoi_volume_A3": 10.8, "from_the_nearest_Cu_site_A": 1.95}, "Ti_to_that_A": 4.37, "host_atoms_well_off_their_sites": 1, "over_the_lowest_form_eV": {"r²SCAN": 0.5}}, {"form": "F", "Ti": {"height_A": 0.82, "neighbours_A": {"Cu": [2.44, 2.49, 2.49, 2.5, 2.62, 2.63, 2.71, 2.78, 2.83, 2.84, 2.92]}, "next_atom_beyond_those_A": 3.15, "Voronoi_volume_A3": 13.5, "from_the_nearest_Cu_site_A": 0.71, "Bader_charge_e": 1.41, "moment_muB": 0.0}, "Cu_atom_farthest_off_a_site": {"height_A": 0.08, "neighbours_A": {"Cu": [2.29, 2.33, 2.36, 2.39, 2.45, 2.51, 2.54, 2.78, 2.9, 2.92, 3.0], "Ti": [2.5]}, "next_atom_beyond_those_A": 3.32, "Voronoi_volume_A3": 11.5, "from_the_nearest_Cu_site_A": 1.46}, "Ti_to_that_A": 2.5, "host_atoms_well_off_their_sites": 4, "over_the_lowest_form_eV": {"r²SCAN": 0.82}}], "lowest_form_over_the_lowest_state_of_Ti_here_eV": {"r²SCAN": 0.68, "PBEsol": 0.73, "RPBE": 0.6}, "main_hops": [{"hop": 1, "between_forms": ["F", "C"], "atoms_that_move_A": [["Cu", 2.0], ["Ti", 1.83], ["Cu", 1.75], ["Cu", 0.81]], "Ti_at_the_top": {"height_A": 0.75, "neighbours_A": {"Cu": [2.41, 2.46, 2.49, 2.59, 2.6, 2.6, 2.64]}, "next_atom_beyond_those_A": 2.91, "Voronoi_volume_A3": 14.0, "Bader_charge_e": 1.4, "moment_muB": 0.36}, "top_over_its_two_ends_eV": {"r²SCAN": [0.12, 0.71]}, "top_over_the_lowest_form_eV": {"r²SCAN": 0.94}}, {"hop": 2, "between_forms": ["D", "D"], "atoms_that_move_A": [["Cu", 3.35]], "Cu_at_the_top": {"height_A": 0.63, "neighbours_A": {"Cu": [2.15, 2.33, 2.42, 2.42, 2.46, 2.46], "Ti": [2.26]}, "next_atom_beyond_those_A": 2.79, "Voronoi_volume_A3": 11.6, "Bader_charge_e": -0.21, "moment_muB": -0.0}, "top_over_its_two_ends_eV": {"r²SCAN": [0.85, 0.85]}, "top_over_the_lowest_form_eV": {"r²SCAN": 1.26}}, {"hop": 3, "between_forms": ["one that isn't listed", "one that isn't listed"], "atoms_that_move_A": [["Cu", 2.65], ["Cu", 1.64], ["Ti", 1.42]], "Ti_at_the_top": {"height_A": 0.79, "neighbours_A": {"Cu": [2.31, 2.4, 2.41, 2.41, 2.43, 2.53, 2.72, 2.79, 2.8, 2.88]}, "next_atom_beyond_those_A": 3.03, "Voronoi_volume_A3": 12.6, "Bader_charge_e": 1.35, "moment_muB": 0.0}, "top_over_the_lowest_form_eV": {"r²SCAN": 1.51}}, {"hop": 4, "between_forms": ["D", "E"], "atoms_that_move_A": [["Ti", 2.52], ["Cu", 2.44], ["Cu", 2.3], ["Cu", 1.97]], "Ti_at_the_top": {"height_A": 1.41, "neighbours_A": {"Cu": [2.47, 2.47, 2.48, 2.5, 2.55, 2.57, 2.64, 2.66, 2.69, 2.84]}, "next_atom_beyond_those_A": 3.11, "Voronoi_volume_A3": 13.4, "Bader_charge_e": 1.38, "moment_muB": 0.0}, "top_over_its_two_ends_eV": {"r²SCAN": [1.21, 1.12]}, "top_over_the_lowest_form_eV": {"r²SCAN": 1.62}}], "lowest_route_along_[1-10]": {"highest_hop": 2, "migration_barrier_eV": {"r²SCAN": 1.26, "PBEsol": 1.24, "RPBE": 1.05}}, "lowest_route_along_[11-3]": {"hops_in_a_repeat": 20, "repeat_A": {"[1-10]": 0.0, "[11-3]": 11.86}, "highest_hop": 4, "migration_barrier_eV": {"r²SCAN": 1.62, "PBEsol": 1.64, "RPBE": 1.37}}}], "result": {"in the perfect crystal": {"carried_in_r²SCAN_by": "Ti in place of Cu, with one Cu vacancy", "activation_energy_eV": {"r²SCAN": 1.87, "PBEsol": 1.97, "RPBE": 1.62}}, "along [1-10]": {"carried_in_r²SCAN_by": "Ti in place of Cu, with one Cu vacancy", "activation_energy_eV": {"r²SCAN": 1.28, "PBEsol": 1.35, "RPBE": 1.14}}, "along [11-3]": {"carried_in_r²SCAN_by": "Ti in place of Cu, with one Cu vacancy", "activation_energy_eV": {"r²SCAN": 1.95, "PBEsol": 2.04, "RPBE": 1.7}}, "segregation_energy_eV_negative_if_bound": {"r²SCAN": -0.31, "PBEsol": -0.32, "RPBE": -0.23}, "easiest_top_over_the_lowest_state_in_the_perfect_crystal_eV": {"r²SCAN": 0.97, "PBEsol": 1.03, "RPBE": 0.91}, "easiest_direction_less_the_perfect_crystal_eV": {"r²SCAN": -0.59, "PBEsol": -0.62, "RPBE": -0.47}, "agreement": "The methods agree on the sign. In r²SCAN, PBEsol and RPBE the activation energy is lower along the boundary. They span 0.15 eV, or 24% of the largest.", "with_the_segregation_energy_counted": {"about": "That difference plus the segregation energy is the change in the activation energy of the flux of Ti, while it's dilute and in equilibrium with the perfect crystal. A strongly bound one soon fills its sites, and then gains less.", "easiest_direction_less_the_perfect_crystal_eV": {"r²SCAN": -0.9, "PBEsol": -0.94, "RPBE": -0.71}, "agreement": "The methods agree on the sign. In r²SCAN, PBEsol and RPBE that flux has a lower activation energy along the boundary. They span 0.23 eV, or 24% of the largest."}, "log10_rates": {"about": "The common logarithm of (kT/h) exp(−E/kT), per second, with that activation energy as E. The prefactor is assumed, and entropies and correlation are left out, so it may be off by a few powers of ten.", "at_100_C": {"easiest direction": {"r²SCAN": -4.4, "PBEsol": -5.3, "RPBE": -2.5, "spread": 2.8}, "perfect crystal": {"r²SCAN": -12.4, "PBEsol": -13.7, "RPBE": -9.0, "spread": 4.7}}, "at_400_C": {"easiest direction": {"r²SCAN": 3.6, "PBEsol": 3.0, "RPBE": 4.6, "spread": 1.6}, "perfect crystal": {"r²SCAN": -0.9, "PBEsol": -1.6, "RPBE": 1.0, "spread": 2.6}}}}, "structures": {"of": "Ti in place of Cu, with one Cu vacancy, at the boundary, relaxed in r²SCAN", "cell_A": [[10.1135, 0.0, 0.0], [5.0567, 11.8591, 0.0], [0.0, 0.0, 24.1077]], "boundary_at_z_A": 12.05, "symbols": "Cu Cu Cu Cu Cu Cu Cu Cu Cu Cu Cu Cu Cu Cu Cu Cu Cu Cu Cu Cu Cu Cu Cu Cu Cu Cu Cu Cu Cu Cu Cu Cu Cu Cu Cu Cu Cu Cu Cu Cu Cu Cu Cu Cu Cu Cu Cu Cu Cu Cu Cu Cu Cu Cu Cu Cu Cu Cu Cu Cu Cu Cu Cu Cu Cu Cu Cu Cu Cu Cu Cu Cu Cu Cu Cu Cu Cu Cu Cu Cu Cu Cu Cu Cu Cu Cu Cu Cu Cu Cu Cu Cu Cu Cu Cu Cu Cu Cu Cu Cu Cu Cu Cu Cu Cu Cu Cu Cu Cu Cu Cu Cu Cu Cu Cu Cu Cu Cu Cu Cu Cu Cu Cu Cu Cu Cu Cu Cu Cu Cu Cu Cu Cu Cu Cu Cu Cu Cu Cu Cu Cu Cu Cu Cu Cu Cu Cu Cu Cu Cu Cu Cu Cu Cu Cu Cu Cu Cu Cu Cu Cu Cu Cu Cu Cu Cu Cu Cu Cu Cu Cu Cu Cu Cu Cu Cu Cu Cu Cu Cu Cu Cu Cu Cu Cu Cu Cu Cu Cu Cu Cu Cu Cu Cu Cu Cu Cu Cu Cu Cu Cu Cu Cu Cu Cu Cu Cu Cu Cu Cu Cu Cu Cu Cu Cu Cu Cu Cu Cu Cu Cu Cu Cu Cu Cu Cu Cu Cu Cu Cu Cu Cu Cu Cu Cu Cu Cu Cu Cu Cu Cu Cu Cu Cu Cu Cu Ti", "lowest_form_A": [[1.26, 0.14, 0.59], [0.0, 2.31, 0.65], [1.26, 4.42, 1.07], [0.0, 6.72, 1.41], [1.26, 8.96, 1.5], [1.26, 3.03, 22.61], [0.0, 0.79, 22.69], [1.26, 10.34, 23.04], [0.0, 8.24, 23.46], [1.26, 6.07, 23.52], [3.79, 0.14, 0.59], [2.53, 2.31, 0.65], [3.79, 4.42, 1.07], [2.53, 6.72, 1.41], [3.79, 8.96, 1.5], [3.79, 3.03, 22.61], [2.53, 0.79, 22.69], [3.79, 10.34, 23.04], [2.53, 8.24, 23.46], [3.79, 6.07, 23.52], [6.32, 0.14, 0.59], [5.06, 2.31, 0.65], [6.32, 4.42, 1.07], [5.06, 6.72, 1.41], [6.32, 8.96, 1.5], [6.32, 3.03, 22.61], [5.06, 0.79, 22.69], [6.32, 10.34, 23.04], [5.06, 8.24, 23.46], [6.32, 6.07, 23.52], [8.85, 0.14, 0.59], [7.58, 2.31, 0.65], [8.85, 4.42, 1.07], [7.58, 6.72, 1.41], [8.85, 8.96, 1.5], [8.85, 3.03, 22.61], [7.58, 0.79, 22.69], [8.85, 10.34, 23.04], [7.58, 8.24, 23.46], [8.85, 6.07, 23.52], [-0.0, 10.95, 2.37], [1.26, 1.33, 2.7], [0.0, 3.47, 3.0], [1.26, 5.67, 3.31], [0.0, 7.89, 3.59], [1.26, 9.94, 4.19], [0.0, 0.26, 4.62], [1.26, 2.44, 4.94], [0.0, 4.62, 5.24], [1.26, 6.8, 5.55], [-0.0, 8.91, 6.04], [1.26, 11.04, 6.51], [0.01, 1.38, 6.86], [1.27, 3.57, 7.19], [0.01, 5.73, 7.49], [1.26, 7.89, 7.91], [-0.01, 9.97, 8.43], [1.26, 0.32, 8.77], [0.01, 2.52, 9.1], [1.26, 4.7, 9.51], [0.04, 6.86, 9.78], [1.26, 8.97, 10.41], [-0.01, 11.12, 10.62], [1.27, 1.52, 11.01], [0.02, 3.64, 11.43], [1.26, 11.69, 12.63], [0.02, 9.49, 12.66], [0.03, 8.35, 14.95], [-0.0, 5.08, 13.46], [1.26, 2.86, 13.55], [-0.0, 0.88, 14.42], [1.26, 10.52, 14.73], [1.26, 6.19, 15.28], [0.0, 3.95, 15.63], [1.26, 1.89, 16.24], [0.0, 11.6, 16.66], [1.26, 9.42, 16.93], [0.0, 7.25, 17.23], [1.26, 5.06, 17.55], [0.0, 2.95, 18.08], [1.26, 0.83, 18.58], [0.0, 10.5, 18.88], [1.26, 8.32, 19.17], [-0.0, 6.15, 19.48], [1.26, 4.0, 19.92], [0.0, 1.94, 20.52], [1.26, 11.57, 20.81], [0.0, 9.37, 21.12], [1.26, 7.23, 21.4], [0.0, 5.02, 21.74], [2.53, 10.95, 2.37], [3.79, 1.32, 2.7], [2.53, 3.47, 3.0], [3.79, 5.66, 3.31], [2.53, 7.89, 3.59], [3.79, 9.95, 4.2], [2.52, 0.26, 4.62], [3.79, 2.43, 4.92], [2.53, 4.62, 5.24], [3.79, 6.8, 5.54], [2.53, 8.91, 6.05], [3.8, 11.04, 6.52], [2.53, 1.38, 6.85], [3.79, 3.55, 7.15], [2.52, 5.73, 7.49], [3.78, 7.87, 7.91], [2.54, 9.97, 8.43], [3.78, 0.32, 8.75], [2.52, 2.52, 9.1], [3.79, 4.65, 9.37], [2.49, 6.86, 9.78], [3.78, 8.85, 10.55], [2.54, 11.12, 10.62], [3.79, 1.53, 11.0], [2.51, 3.64, 11.43], [3.74, 5.77, 11.48], [3.79, 11.7, 12.64], [2.51, 9.49, 12.66], [3.8, 7.42, 13.12], [2.52, 5.08, 13.46], [3.8, 2.86, 13.54], [2.53, 0.88, 14.42], [3.78, 10.52, 14.73], [2.5, 8.35, 14.94], [3.79, 6.18, 15.34], [2.53, 3.94, 15.63], [3.79, 1.9, 16.24], [2.53, 11.6, 16.66], [3.78, 9.42, 16.95], [2.52, 7.25, 17.22], [3.79, 5.06, 17.56], [2.53, 2.95, 18.08], [3.79, 0.84, 18.58], [2.53, 10.5, 18.88], [3.79, 8.32, 19.18], [2.53, 6.15, 19.48], [3.79, 4.0, 19.92], [2.53, 1.94, 20.52], [3.79, 11.57, 20.81], [2.53, 9.37, 21.12], [3.79, 7.23, 21.4], [2.53, 5.02, 21.74], [5.06, 10.95, 2.37], [6.32, 1.32, 2.69], [5.06, 3.46, 2.99], [6.32, 5.66, 3.3], [5.06, 7.9, 3.58], [6.32, 9.95, 4.21], [5.05, 0.25, 4.61], [6.32, 2.43, 4.92], [5.06, 4.61, 5.22], [6.32, 6.8, 5.53], [5.06, 8.91, 6.05], [6.32, 11.04, 6.54], [5.06, 1.37, 6.84], [6.32, 3.54, 7.14], [5.06, 5.73, 7.46], [6.32, 7.87, 7.91], [5.06, 9.94, 8.47], [6.32, 0.31, 8.75], [5.06, 2.5, 9.08], [6.32, 4.64, 9.36], [5.04, 6.84, 9.72], [6.32, 8.84, 10.54], [5.06, 11.08, 10.64], [6.32, 1.52, 11.0], [5.05, 3.62, 11.4], [6.32, 5.78, 11.47], [6.32, 11.69, 12.65], [5.05, 9.53, 12.69], [6.32, 7.43, 13.14], [5.05, 5.12, 13.46], [6.32, 2.88, 13.55], [5.06, 0.88, 14.42], [6.32, 10.52, 14.75], [5.05, 8.39, 15.04], [6.32, 6.19, 15.34], [5.06, 3.95, 15.63], [6.32, 1.9, 16.24], [5.05, 11.6, 16.66], [6.32, 9.43, 16.97], [5.05, 7.24, 17.26], [6.32, 5.06, 17.57], [5.06, 2.95, 18.08], [6.32, 0.84, 18.58], [5.05, 10.5, 18.89], [6.32, 8.32, 19.18], [5.06, 6.14, 19.49], [6.32, 3.99, 19.92], [5.06, 1.94, 20.52], [6.32, 11.57, 20.81], [5.06, 9.37, 21.12], [6.32, 7.23, 21.41], [5.06, 5.01, 21.74], [7.58, 10.95, 2.37], [8.85, 1.32, 2.7], [7.59, 3.46, 2.99], [8.85, 5.66, 3.31], [7.58, 7.9, 3.58], [8.85, 9.95, 4.2], [7.59, 0.25, 4.61], [8.85, 2.43, 4.92], [7.59, 4.61, 5.22], [8.85, 6.8, 5.54], [7.58, 8.91, 6.05], [8.84, 11.04, 6.52], [7.59, 1.37, 6.84], [8.85, 3.55, 7.15], [7.59, 5.73, 7.45], [8.86, 7.87, 7.91], [7.59, 9.93, 8.47], [8.86, 0.32, 8.75], [7.59, 2.5, 9.08], [8.86, 4.65, 9.37], [7.6, 6.84, 9.72], [8.86, 8.84, 10.55], [7.58, 11.08, 10.64], [8.86, 1.53, 11.0], [7.59, 3.62, 11.4], [8.9, 5.78, 11.48], [8.85, 11.7, 12.64], [7.59, 9.53, 12.69], [8.83, 7.42, 13.13], [7.58, 5.12, 13.46], [8.84, 2.85, 13.54], [7.58, 0.88, 14.42], [8.86, 10.52, 14.73], [7.59, 8.39, 15.04], [8.85, 6.18, 15.34], [7.59, 3.95, 15.63], [8.85, 1.9, 16.24], [7.59, 11.6, 16.66], [8.86, 9.42, 16.95], [7.59, 7.24, 17.26], [8.85, 5.06, 17.56], [7.58, 2.95, 18.08], [8.85, 0.84, 18.58], [7.59, 10.5, 18.89], [8.85, 8.32, 19.18], [7.58, 6.14, 19.49], [8.85, 4.0, 19.92], [7.58, 1.94, 20.52], [8.85, 11.57, 20.81], [7.59, 9.37, 21.12], [8.85, 7.23, 21.4], [7.58, 5.01, 21.74], [1.26, 7.09, 12.29]], "top_of_the_easiest_route_A": [[1.26, 0.14, 0.59], [0.0, 2.31, 0.65], [1.26, 4.42, 1.07], [0.0, 6.72, 1.41], [1.26, 8.96, 1.5], [1.26, 3.03, 22.61], [0.0, 0.79, 22.69], [1.26, 10.34, 23.04], [0.0, 8.24, 23.46], [1.26, 6.07, 23.52], [3.79, 0.14, 0.59], [2.53, 2.31, 0.65], [3.79, 4.42, 1.07], [2.53, 6.72, 1.41], [3.79, 8.96, 1.5], [3.79, 3.03, 22.61], [2.53, 0.79, 22.69], [3.79, 10.34, 23.04], [2.53, 8.24, 23.46], [3.79, 6.07, 23.52], [6.32, 0.14, 0.59], [5.06, 2.31, 0.65], [6.32, 4.42, 1.07], [5.06, 6.72, 1.41], [6.32, 8.96, 1.5], [6.32, 3.03, 22.61], [5.06, 0.79, 22.69], [6.32, 10.34, 23.04], [5.06, 8.24, 23.46], [6.32, 6.07, 23.52], [8.85, 0.14, 0.59], [7.58, 2.31, 0.65], [8.85, 4.42, 1.07], [7.58, 6.72, 1.41], [8.85, 8.96, 1.5], [8.85, 3.03, 22.61], [7.58, 0.79, 22.69], [8.85, 10.34, 23.04], [7.58, 8.24, 23.46], [8.85, 6.07, 23.52], [0.0, 10.95, 2.37], [1.26, 1.3, 2.7], [-0.0, 3.44, 2.99], [1.26, 5.64, 3.29], [-0.0, 7.88, 3.57], [1.26, 9.93, 4.18], [-0.0, 0.22, 4.63], [1.26, 2.4, 4.93], [-0.01, 4.58, 5.2], [1.26, 6.78, 5.51], [-0.0, 8.89, 6.02], [1.26, 11.0, 6.55], [0.01, 1.32, 6.88], [1.25, 3.53, 7.12], [-0.01, 5.69, 7.42], [1.26, 7.84, 7.85], [-0.01, 9.89, 8.48], [1.3, 0.3, 8.86], [0.05, 2.45, 9.13], [1.25, 4.65, 9.36], [-0.02, 6.82, 9.64], [1.26, 8.79, 10.56], [0.0, 11.03, 10.63], [0.06, 3.59, 11.4], [1.22, 5.92, 11.46], [1.28, 11.68, 12.64], [0.0, 9.53, 12.71], [1.27, 7.46, 13.19], [0.0, 5.16, 13.46], [1.28, 2.94, 13.53], [0.0, 0.94, 14.37], [1.26, 10.56, 14.76], [-0.02, 8.43, 15.05], [1.26, 6.22, 15.38], [0.0, 3.99, 15.63], [1.27, 1.93, 16.2], [-0.0, 11.66, 16.65], [1.26, 9.47, 16.99], [-0.0, 7.28, 17.27], [1.26, 5.09, 17.58], [0.0, 2.97, 18.06], [1.26, 0.87, 18.58], [-0.0, 10.54, 18.89], [1.26, 8.35, 19.2], [-0.0, 6.17, 19.5], [1.26, 4.01, 19.92], [-0.0, 1.96, 20.53], [1.26, 11.59, 20.81], [-0.0, 9.39, 21.12], [1.26, 7.24, 21.42], [-0.0, 5.02, 21.74], [2.53, 10.94, 2.36], [3.79, 1.3, 2.7], [2.53, 3.44, 2.99], [3.79, 5.64, 3.29], [2.53, 7.88, 3.58], [3.79, 9.93, 4.18], [2.53, 0.22, 4.64], [3.79, 2.4, 4.93], [2.53, 4.58, 5.2], [3.8, 6.78, 5.51], [2.53, 8.89, 6.02], [3.79, 11.0, 6.54], [2.53, 1.33, 6.87], [3.81, 3.53, 7.12], [2.53, 5.69, 7.42], [3.8, 7.84, 7.85], [2.53, 9.89, 8.48], [3.76, 0.3, 8.86], [2.53, 2.55, 9.02], [3.8, 4.64, 9.36], [2.53, 6.84, 9.65], [3.79, 8.79, 10.56], [2.53, 11.06, 10.64], [2.53, 3.88, 11.41], [3.84, 5.92, 11.46], [3.78, 11.68, 12.64], [2.53, 9.53, 12.7], [3.78, 7.46, 13.19], [2.53, 5.21, 13.48], [3.78, 2.94, 13.53], [2.53, 0.93, 14.32], [3.79, 10.56, 14.76], [2.53, 8.44, 15.08], [3.8, 6.22, 15.38], [2.53, 4.0, 15.63], [3.78, 1.93, 16.2], [2.53, 11.65, 16.66], [3.8, 9.47, 16.98], [2.53, 7.28, 17.28], [3.79, 5.09, 17.58], [2.53, 2.97, 18.06], [3.79, 0.87, 18.58], [2.53, 10.53, 18.9], [3.79, 8.35, 19.2], [2.53, 6.16, 19.5], [3.79, 4.01, 19.92], [2.53, 1.96, 20.53], [3.79, 11.59, 20.81], [2.53, 9.39, 21.12], [3.79, 7.24, 21.42], [2.53, 5.01, 21.74], [5.06, 10.95, 2.37], [6.32, 1.3, 2.7], [5.06, 3.44, 2.99], [6.32, 5.64, 3.29], [5.06, 7.88, 3.57], [6.32, 9.94, 4.18], [5.06, 0.22, 4.63], [6.32, 2.39, 4.93], [5.07, 4.58, 5.2], [6.32, 6.78, 5.51], [5.06, 8.89, 6.02], [6.32, 11.01, 6.56], [5.05, 1.32, 6.88], [6.32, 3.49, 7.16], [5.07, 5.68, 7.42], [6.33, 7.84, 7.84], [5.06, 9.89, 8.48], [6.3, 0.27, 8.77], [5.0, 2.45, 9.14], [6.32, 4.58, 9.36], [5.07, 6.82, 9.64], [6.31, 8.72, 10.6], [5.05, 11.02, 10.63], [6.27, 1.5, 11.01], [5.0, 3.59, 11.4], [6.33, 5.76, 11.45], [6.27, 11.71, 12.58], [5.05, 9.53, 12.71], [6.31, 7.43, 13.11], [5.05, 5.16, 13.46], [6.32, 2.92, 13.54], [5.05, 0.94, 14.37], [6.32, 10.58, 14.74], [5.07, 8.43, 15.05], [6.32, 6.22, 15.35], [5.05, 3.99, 15.63], [6.32, 1.94, 16.22], [5.06, 11.66, 16.65], [6.33, 9.48, 16.97], [5.06, 7.28, 17.27], [6.32, 5.09, 17.57], [5.05, 2.97, 18.06], [6.32, 0.87, 18.58], [5.06, 10.54, 18.89], [6.32, 8.35, 19.19], [5.06, 6.17, 19.5], [6.32, 4.01, 19.91], [5.06, 1.96, 20.53], [6.32, 11.59, 20.81], [5.06, 9.39, 21.12], [6.32, 7.24, 21.41], [5.06, 5.02, 21.74], [7.58, 10.95, 2.37], [8.85, 1.3, 2.7], [7.58, 3.44, 2.99], [8.85, 5.64, 3.29], [7.58, 7.88, 3.58], [8.85, 9.93, 4.18], [7.58, 0.22, 4.62], [8.85, 2.39, 4.93], [7.58, 4.57, 5.22], [8.85, 6.78, 5.51], [7.58, 8.9, 6.02], [8.85, 11.01, 6.56], [7.59, 1.32, 6.86], [8.85, 3.49, 7.15], [7.59, 5.67, 7.43], [8.84, 7.84, 7.84], [7.58, 9.88, 8.46], [8.87, 0.26, 8.77], [7.59, 2.43, 9.1], [8.85, 4.58, 9.36], [7.58, 6.8, 9.66], [8.86, 8.73, 10.6], [7.58, 10.87, 10.65], [8.91, 1.5, 11.01], [7.59, 3.58, 11.41], [8.85, 5.76, 11.45], [8.9, 11.72, 12.58], [7.58, 9.53, 12.74], [8.85, 7.43, 13.12], [7.59, 5.15, 13.46], [8.86, 2.92, 13.55], [7.58, 0.93, 14.4], [8.85, 10.58, 14.74], [7.58, 8.43, 15.03], [8.85, 6.22, 15.35], [7.58, 3.99, 15.63], [8.85, 1.94, 16.22], [7.58, 11.66, 16.64], [8.85, 9.48, 16.97], [7.58, 7.29, 17.26], [8.85, 5.09, 17.57], [7.58, 2.97, 18.06], [8.85, 0.87, 18.58], [7.58, 10.54, 18.89], [8.85, 8.35, 19.19], [7.58, 6.17, 19.49], [8.85, 4.01, 19.91], [7.58, 1.96, 20.53], [8.85, 11.59, 20.81], [7.58, 9.39, 21.12], [8.85, 7.24, 21.41], [7.58, 5.02, 21.74], [2.52, 1.49, 11.24]]}, "notes_on_the_results": {"doubts": ["For Ti as an interstitial, or on a site beside an interstitial Cu atom, at the boundary: its highest hop along [11-3] moves 4 atoms at once, by 9.2 Å in all, in a cell only 10.1 Å wide, so its barrier may depend on that width."]}, "run_times": ["search for forms and paths on the learned potential PET-MAD, 23 runs (107 to 249 atoms): 2 to 3,891 s each on 8 vCPUs (AMD EPYC, AMD EPYC 9755, Intel Xeon).", "search for forms and paths on the learned potential PET-MAD, 3 runs (247 to 249 atoms): 123 to 12,909 s each on 16 vCPUs (AMD EPYC 9755, Intel Xeon).", "force constants on the learned potential PET-MAD, from which DFT's optimiser starts, 48 runs (247 to 249 atoms): 77 to 319 s each on 8 vCPUs (AMD EPYC, AMD EPYC 9755, Intel Xeon).", "r²SCAN relaxations of forms, paths and saddles in the DFT code, 55 runs (247 to 249 atoms): 19 to 248 s each on one H100.", "r²SCAN single point, with a search for lower electronic states, in the DFT code, 24 runs (107 to 249 atoms): 27 to 121 s each on one H100.", "PBEsol stresses of the perfect crystal, for its lattice, in the DFT code (1 atoms): 4 s on 16 vCPUs (AMD EPYC).", "PBEsol single point, with a search for lower electronic states, in the DFT code, 12 runs (107 to 249 atoms): 21 to 49 s each on one H100.", "RPBE stresses of the perfect crystal, for its lattice, in the DFT code (1 atoms): 5 s on 16 vCPUs (AMD EPYC).", "RPBE single point, with a search for lower electronic states, in the DFT code, 12 runs (107 to 249 atoms): 21 to 72 s each on one H100.", "r²SCAN single point, with a search for lower electronic states, in the DFT code (248 atoms): 76 s on one H200.", "PBEsol single point, with a search for lower electronic states, in the DFT code (248 atoms): 39 s on one H200.", "RPBE single point, with a search for lower electronic states, in the DFT code (248 atoms): 40 s on one H200.", "r²SCAN relaxations of forms, paths and saddles in the DFT code, 12 runs (107 to 108 atoms): 187 to 1,778 s each on 8 vCPUs (AMD EPYC, AMD EPYC 9755).", "r²SCAN single point, with a search for lower electronic states, in the DFT code, 2 runs (108 atoms): 371 to 647 s each on 16 vCPUs (AMD EPYC, Intel Xeon 6975P-C).", "PBEsol single point, with a search for lower electronic states, in the DFT code (108 atoms): 311 s on 8 vCPUs (AMD EPYC).", "RPBE single point, with a search for lower electronic states, in the DFT code (108 atoms): 339 s on 8 vCPUs (AMD EPYC)."]}